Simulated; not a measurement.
{"formula": "Cs2GaP3O10", "space_group": "P2_1/c", "property": "spin–orbit splittings at the band edges", "method": {"name": "r²SCAN with spin–orbit coupling", "program": "dft", "known_error": "In our tests on 11 semiconductors with no atom heavier than tellurium, r²SCAN's split-off energies were typically 5% under the measured ones (in Carrier and Wei, arXiv:cond-mat/0403409), while its gaps are usually too narrow, and its spin splittings have had only one test against measurement (Sakano et al., arXiv:1205.3005)."}, "notes": ["The bands, and so the gap, were made self-consistent with spin–orbit coupling, with no atom moved.", "The crystal has an inversion, which with time reversal keeps every level twofold, so no band's spins are split.", "Coordinates of k are in the reciprocal axes of the conventional cell.", "The remaining notes are on the crystal's structure and ground state.", "The gap in r²SCAN is typically 20 to 30% too narrow, by our tests."], "structure": {"cell": {"a": 12.373, "b": 9.015, "c": 9.577, "beta": 95.33}, "sites": [["Cs", "4e", 0.0387, 0.1028, 0.237], ["Cs", "4e", 0.3538, 0.1184, 0.994], ["Ga", "4e", 0.3469, 0.649, 0.8555], ["P", "4e", 0.1888, 0.715, 0.5686], ["P", "4e", 0.2413, 0.0359, 0.5796], ["P", "4e", 0.4515, 0.5811, 0.1789], ["O", "4e", 0.073, 0.668, 0.5558], ["O", "4e", 0.1762, 0.1645, 0.6174], ["O", "4e", 0.1888, 0.6133, 0.1279], ["O", "4e", 0.2405, 0.7195, 0.4299], ["O", "4e", 0.2602, 0.6282, 0.6785], ["O", "4e", 0.2656, 0.0227, 0.4283], ["O", "4e", 0.356, 0.0444, 0.6735], ["O", "4e", 0.4319, 0.6818, 0.3012], ["O", "4e", 0.4429, 0.6574, 0.0378], ["O", "4e", 0.4454, 0.5047, 0.7816]], "relaxed_in": "r²SCAN", "starting_structure": "a measured one from the Crystallography Open Database"}, "values": {"r²SCAN_gap_without_the_coupling_eV": 5.19, "r²SCAN_gap_with_the_coupling_eV": 5.19, "valence_top_at": "zone-boundary point k = (0.5, 0, 0)", "conduction_bottom_at": "Γ", "valence_spin_splitting_meV": 0, "valence_spin_splitting_coefficient_α_eV_Å": 0, "conduction_spin_splitting_meV": 0, "conduction_spin_splitting_coefficient_α_eV_Å": 0}, "ground_state": {"method": "r²SCAN", "program": "dft", "energy_above_hull_meV_per_atom": 0, "magnetic_order": "none"}, "notes_on_the_results": {"notes": ["Without the coupling, neither edge is a threefold level that lies clear of the other bands, so no split-off energy is given."]}, "run_times": {"this_property": ["r²SCAN+SOC single point with band energies (64 atoms, 12 k-points, with a search for the band edges over many further k-points): 83 s on 16 vCPUs (AMD EPYC)."]}}